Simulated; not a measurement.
{"step": "SiHBr* → SiH* + Br*", "face": "Mo(321)", "about": "Part of a network of reactions for the thermal atomic layer deposition of Mo on itself. The slab was cut from the crystal at rev-vdW-DF2's lattice (a = 3.149 Å), and is 8.2 Å thick, with its lowest 45% of atoms held. It has narrow (110) terraces, between close-packed steps. In rev-vdW-DF2's tests of this slab with Cl, CO and an adatom, a finer k-mesh than the energies' moved an energy of adsorption by up to 0.02 eV (0.9%), a wider cell (where the site was the same) by 0.010 eV (0.5%), and more held layers by 0.007 eV (0.4%), where the percentages are of those energies' mean size.", "method": "Plane-wave PAW DFT in our DFT code. rev-vdW-DF2 made the structures and vibrations, from starts that learned potentials proposed, and r²SCAN+rVV10, optB88-vdW and RPBE are single points on those structures. optB88-vdW is close kin to rev-vdW-DF2, so their agreement shows little, and RPBE has no dispersion, so it binds large fragments too weakly. A star marks what is adsorbed. Each fragment is alone in its cell on a clean face, where a film that grows is crowded and rough. Energies are electronic, with no zero-point energy unless they say so. The slab is Mo66, with its lowest 30 atoms held, in a cell of 1.11 nm² by 25 Å, with a dipole correction. Its k-mesh is 2×2 shifted for structures and 3×3 for energies, which are extrapolated from a Gaussian smearing of 0.2 eV. Each energy had a search for lower electronic states. rev-vdW-DF2's also tested for a magnet, and the other methods have spin only where it found one. Wavenumbers are with the slab held still, so by the reduced mass the stretch of a bond to one of its atoms is too low, by up to about half where that atom is much the lighter. Reactants and products are each at their lowest found, and apart, from runs that aren't among those timed here. Atoms count as bonded within 1.22 times the sum of their covalent radii plus 0.1 Å, and hollows of different stacking aren't told apart.", "search": "The learned potential PET-MAD began 36 scans and 80 guesses with the bonds half made, and refined the lowest, which it also tried at 24 other places. Another learned potential climbed from 32 copies of the lowest tops. DFT tried 1 of the lowest paths, and a lower one may exist. Moves between sites and conformers are taken to be faster than the step. One calculator jumped between all these structures, which is the likely cause of any warning on its trajectory's energy.", "known_errors": ["Against 15 barriers of small molecules on Ru, Rh, Ir and NiAl, derived from measurements (three are those of functionals that match molecular beams, one of them RPBE), the mean absolute error was 0.41 eV (46% of the mean size) in rev-vdW-DF2, 0.50 (55%) in r²SCAN+rVV10, 0.35 (39%) in optB88-vdW and 0.16 (18%) in RPBE. On average rev-vdW-DF2 put the 7 from the gas 0.56 eV (77%) too low, the 5 splittings on the surface 0.29 eV (31%) too low and the 3 recombinations 0.28 eV (22%) too high. In rev-vdW-DF2, 29 differences between them of over 0.2 eV (0.87 on average) were 58% off, and 86% had the right sign. So rev-vdW-DF2 missed our pass mark (0.2 eV and 25%, with differences under 50% off and 85% right in sign). RPBE met it. Trends between faces are barely tested. No measured case had a halogen, a precursor or a large ligand, or was on Mo or a silicide.", "A random 162 steps were searched again on PET-MAD alone, about three times as hard and from another seed. In rev-vdW-DF2 its top was over 0.1 eV lower (about 14% of a typical barrier) in 24, and that much higher in 11. Only 10 of the lower ones were converged saddles that lead to the products, and those were at most 0.5 eV lower.", "As a test of the program alone, VASP made r²SCAN+rVV10 single points on the same structures for 1099 steps of smaller fragments without spin. Its barriers differed from our DFT code's by a mean 0.004 eV (0.6% of their mean size), and by at most 0.03."], "outcome": "On the lowest proposed path DFT found no saddle, and its start relaxed straight to the products. The top is no stationary point: DFT relaxed it with its reacting coordinates held where PET-MAD's path was highest, and with springs on any other bond within the adsorbate that was about to part. Its distances from the slab were held too, as a first relaxation slid away from that point or was otherwise unsound.", "top_above_the_reactants_eV": {"rev-vdW-DF2": 0.12, "r²SCAN+rVV10": 0.14, "optB88-vdW": 0.09, "RPBE": 0.03, "range": "0.11 eV, of values near zero (0.05 eV without RPBE)"}, "reaction_energy_eV": {"rev-vdW-DF2": -1.2, "r²SCAN+rVV10": -1.28, "optB88-vdW": -1.22, "RPBE": -1.19, "range": "0.09 eV, 7% of their mean size (0.08 eV without RPBE)", "signs": "agree"}, "rates": {"about": "By transition-state theory, at kT/h over the highest in free energy of the top and the two sides, with no tunnelling, diffusion or count of equivalent paths. Where two fragments meet, a constant is per site, and is to be multiplied by both coverages. The adsorbate's atoms vibrate harmonically on a rigid slab, with imaginary modes and those under 50 cm⁻¹ raised to that, which understates the entropy of what is loosely bound.", "°C": [200, 300, 400], "forward": {"rev-vdW-DF2_zero_point_change_to_the_top_eV": 0.01, "rev-vdW-DF2_prefactor_over_the_top_at_300_°C_per_s": "1.3e+12", "log10_rate_constant_per_s": {"rev-vdW-DF2": [10.8, 11.0, 11.2], "r²SCAN+rVV10": [10.6, 10.9, 11.1], "optB88-vdW": [11.0, 11.2, 11.4], "RPBE": [11.7, 11.8, 11.8], "range": [1.1, 0.9, 0.7], "range_without_RPBE": [0.4, 0.3, 0.3]}}, "backward": {"rev-vdW-DF2_zero_point_change_to_the_top_eV": 0.01, "rev-vdW-DF2_prefactor_over_the_top_at_300_°C_per_s": "2.3e+12", "log10_rate_constant_per_s": {"rev-vdW-DF2": [-1.9, 0.6, 2.4], "r²SCAN+rVV10": [-2.9, -0.3, 1.6], "optB88-vdW": [-1.8, 0.6, 2.4], "RPBE": [-0.8, 1.5, 3.1], "range": [2.1, 1.8, 1.5], "range_without_RPBE": [1.1, 0.9, 0.8]}}}, "in_rev-vdW-DF2": {"apart": {"SiHBr*": "Si to 5 Mo; H to 1 Mo; Br to 1 Mo", "Br*": "Br to 2 Mo", "SiH*": "Si to 5 Mo; H to 1 Mo"}, "along_the_path": {"top": {"eV_against_the_top_on_the_structures_mesh": 0.0, "parting_Si1–Br3_Å": 2.28, "bonded": "Si to 6 Mo; H to 1 Mo"}, "after": {"eV_against_the_top_on_the_structures_mesh": -1.33, "parting_Si1–Br3_Å": 4.35, "bonded": "Si to 5 Mo; H to 1 Mo; Br to 2 Mo"}}, "at_the_top": {"bonds_to_the_slab_Å": {"Si1–Mo(s)": [2.48, 2.54, 2.62, 2.79, 3.1, 3.19], "H2–Mo(s)": [1.84]}, "own_bonds_Å": {"Si1–H2": 1.73, "Si1–Br3": 2.28}, "bader_charge_e": -0.61, "bader_charges_e": {"Si1": 0.55, "H2": -0.52, "Br3": -0.64}, "work_function_eV": {"clean": 4.45, "with_it": 4.76}, "d_band_centre_of_the_bonded_atoms_when_clean_eV": -0.2, "largest_move_of_a_slab_atom_Å": 0.09, "wavenumbers_cm-1": "7 34 120 190 242 335 431 961 1492", "structure_Å": "Si1 0.00 0.00 0.72; H2 -0.17 -1.51 1.54; Br3 0.14 1.01 2.76; Mo(s) 1.05 -1.45 -1.42; Mo(s) -1.01 0.43 -1.51; Mo(s) -0.04 2.85 -0.72; Mo(s) 1.98 0.96 -0.70; Mo(s) -0.96 -2.26 0.06; Mo(s) -3.00 -0.34 0.02"}}, "run_times": ["a search for a fragment's poses with the learned potential PET-MAD (69 atoms): 133 s on 16 vCPUs (AMD EPYC).", "a search for a step's saddles with the learned potential PET-MAD (69 atoms): 1,125 s on 16 vCPUs (AMD EPYC).", "rev-vdW-DF2 search for a saddle and its ends in our DFT code, with the learned potential PET-MAD choosing the steps, 2 runs (69 atoms): 651 to 1,489 s each on 16 vCPUs (AMD EPYC, Intel Xeon).", "rev-vdW-DF2 relaxation of a slab in our DFT code (66 atoms): 29 s on 16 vCPUs (AMD EPYC).", "rev-vdW-DF2 single point on a slab in our DFT code, with a search for lower electronic states, 3 runs (66 to 69 atoms): 16 to 678 s each on 16 vCPUs (AMD EPYC, Intel Xeon).", "r²SCAN+rVV10 single point on a slab in our DFT code, with a search for lower electronic states, 2 runs (66 to 69 atoms): 117 to 128 s each on 16 vCPUs (AMD EPYC).", "optB88-vdW single point on a slab in our DFT code, with a search for lower electronic states, 2 runs (66 to 69 atoms): 36 to 137 s each on 16 vCPUs (AMD EPYC, Intel Xeon).", "RPBE single point on a slab in our DFT code, with a search for lower electronic states, 2 runs (66 to 69 atoms): 34 to 38 s each on 16 vCPUs (AMD EPYC).", "searches for saddles and their ends with a learned potential, and not DFT (69 atoms): 36 s on one shared H100.", "rev-vdW-DF2 relaxation of a held top in our DFT code, with the learned potential PET-MAD choosing the steps (69 atoms): 206 s on 16 vCPUs (Intel Xeon).", "rev-vdW-DF2 force constants of an adsorbate by finite differences in our DFT code (69 atoms): 296 s on 16 vCPUs (Intel Xeon)."]}